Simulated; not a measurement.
{"formula": "KGaSn2F8", "space_group": "P-1", "property": "spin–orbit splittings at the band edges", "method": {"name": "r²SCAN with spin–orbit coupling", "program": "dft", "known_error": "In our tests on 11 semiconductors with no atom heavier than tellurium, r²SCAN's split-off energies were typically 5% under the measured ones (in Carrier and Wei, arXiv:cond-mat/0403409), while its gaps are usually too narrow, and its spin splittings have had only one test against measurement (Sakano et al., arXiv:1205.3005)."}, "notes": ["The bands, and so the gap, were made self-consistent with spin–orbit coupling, with no atom moved.", "The crystal has an inversion, which with time reversal keeps every level twofold, so no band's spins are split.", "Coordinates of k are in the reciprocal axes of the conventional cell.", "The remaining notes are on the crystal's structure and ground state.", "The gap of a halide in r²SCAN is typically 25 to 35% too narrow, by our tests."], "caution": "The crystal's structure or ground state is in some doubt; see the notes after the results.", "structure": {"cell": {"a": 5.174, "b": 7.32, "c": 7.414, "alpha": 64.14, "beta": 54.62, "gamma": 74.95}, "sites": [["K", "1a", 0, 0, 0], ["Ga", "1b", 0, 0, 0.5], ["Sn", "2i", 0.4497, 0.4015, 0.2822], ["F", "2i", -0.0807, 0.195, 0.6245], ["F", "2i", 0.1989, 0.8428, 0.6702], ["F", "2i", 0.3871, 0.1445, 0.2361], ["F", "2i", 0.1981, 0.5498, 0.0813]], "relaxed_in": "r²SCAN", "starting_structure": "a calculated one from the Alexandria database"}, "values": {"r²SCAN_gap_without_the_coupling_eV": 4.09, "r²SCAN_gap_with_the_coupling_eV": 4.07, "valence_top_at": "near k = (0.22, −0.19, 0)", "conduction_bottom_at": "zone-boundary point k = (0, 0.5, 0)", "valence_spin_splitting_meV": 0, "valence_spin_splitting_coefficient_α_eV_Å": 0, "conduction_spin_splitting_meV": 0, "conduction_spin_splitting_coefficient_α_eV_Å": 0}, "ground_state": {"method": "r²SCAN", "program": "dft", "energy_above_hull_meV_per_atom": 20, "magnetic_order": "none"}, "notes_on_the_results": {"notes": ["Without the coupling, neither edge is a threefold level that lies clear of the other bands, so no split-off energy is given.", "The remaining notes are on the crystal's structure and ground state.", "The crystal's relaxation moved far from the starting structure."]}, "run_times": {"this_property": ["r²SCAN+SOC single point with band energies (12 atoms, 45 k-points, with a search for the band edges over many further k-points): 11 s on 16 vCPUs (Intel Xeon)."]}}